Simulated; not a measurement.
{"formula": "WN", "space_group": "Cm", "property": "Bader charges", "method": {"name": "r²SCAN, with Bader's analysis of the density", "program": "our DFT code", "known_error": "In our tests on over 100 crystals, our DFT code's and VASP's mean charges of an element differed by 0.01 e in the median, and by about 0.3 e at most, in perchlorates, where our DFT code's match a calculation with all the electrons."}, "notes": ["A Bader charge is not an oxidation state: in a salt it's usually smaller, and in an alloy it also counts how the atoms share the space.", "Our own script averages the atoms' charges, and gives any maximum of the density on a bond between two like atoms of a non-metal or metalloid to those atoms.", "Electrons between the atoms, as in an electride, count as an atom's unless the density has a maximum there.", "The values leave out spin–orbit coupling."], "structure": {"cell": {"a": 7.153, "b": 2.914, "c": 4.268, "beta": 101.79}, "sites": [["W", "2a", 0, 0, 0], ["W", "2a", 0.3475, 0, 0.4525], ["N", "2a", 0.0587, 0, 0.5245], ["N", "2a", 0.7272, 0, 0.1075]], "relaxed_in": "r²SCAN", "starting_structure": "a calculated one from the Open Quantum Materials Database"}, "values": {"mean_charges_e": {"W": 1.47, "N": -1.47}, "mean_basin_volumes_Å3": {"W": 12.2, "N": 9.6}}, "ground_state": {"method": "r²SCAN", "program": "our DFT code", "energy_above_hull_meV_per_atom": 31, "magnetic_order": "none"}, "notes_on_the_results": {"notes": ["The remaining notes are on the crystal's structure and ground state.", "The crystal lies 31 meV per atom above another structure of this formula, one from OQMD in space group Pm-3m."]}, "run_times": {"this_property": ["Our DFT code, r²SCAN single point with Bader charges (4 atoms, 4,992 k-points): 8 s on 16 vCPUs (AMD EPYC)."]}}